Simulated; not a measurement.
{"formula": "Ag2Al2Te3Se", "space_group": "C2", "property": "point defect", "of": {"defect": "Te on Al's site"}, "method": {"name": "r²SCAN+rVV10 supercell at one k-point, searched from several starting structures in PBEsol, corrected for its size, and set against HSE06's band edges", "program": "VASP 6.6.1, with our DFT code for the band edges and the permittivity, and pydefect 0.10.1 for the correction", "known_error": "This sort of defect wasn't checked systematically, but donors' levels deeper than 0.1 eV were 0.4 eV from measured ones on average, and anion vacancies' 0.6 eV; formation energies were 0.5 eV off for Schottky and Frenkel pairs, nearly all in halides, and a like calculation of neutral oxygen vacancies was 0.8 eV off."}, "notes": ["Charges from +3 to −3 were calculated, in a supercell of 48 atoms whose images lie 11.6 Å apart. There, at one mean-value k-point, away from Γ, VASP relaxed 29 defect structures with PBEsol, and then, with r²SCAN+rVV10, the best at each charge that the defect held. A relaxation stops, often at its first step in the second functional, once it is predicted to gain under 4 meV more in the first or 8 meV in the second, and that gain is counted. One that runs out of steps may have up to 50 meV left. The size correction (after Kumagai and Oba) uses a static permittivity of 9.1 to 9.4 by axis.", "Only the nearest neighbours are listed, so longer bonds may be left out.", "The remaining notes are on the crystal's structure and ground state.", "r²SCAN+rVV10 puts Cu's and Ag's filled d levels too high, so such a compound's gap is typically 0.6 to 1.1 eV too narrow, and can close.", "With spin–orbit coupling a gap in r²SCAN+rVV10 is usually too narrow, so it needn't be nearer the real one than the gap without."], "caution": "Some of these results are doubtful; see the notes after them.", "structure": {"cell": {"a": 13.175, "b": 6.289, "c": 6.218, "beta": 117.11}, "sites": [["Ag", "4c", 0.1188, 0, 0.8582], ["Al", "4c", 0.1205, 0.4774, 0.3822], ["Te", "2a", 0, 0.7102, 0], ["Te", "4c", 0.25, 0.7346, 0.7307], ["Se", "2b", 0, 0.27, 0.5]], "relaxed_in": "r²SCAN+rVV10", "starting_structure": "a calculated one from the Open Quantum Materials Database"}, "values": {"stable_charges": null, "transition_levels": null, "formation_energy_with_fermi_level_at_valence_band_top_eV": null, "formation_energy_with_fermi_level_in_mid_gap_eV": null}, "ground_state": {"method": "r²SCAN+rVV10", "program": "our DFT code", "energy_above_hull_meV_per_atom": 15, "magnetic_order": "none"}, "notes_on_the_results": {"notes": ["The band edges are HSE06's, by our DFT code, 2.1 eV apart. Aligned by the mean electrostatic potential, HSE06's valence-band top lies 0.33 eV below r²SCAN+rVV10's, and its conduction-band bottom 0.13 eV above r²SCAN+rVV10's, whose gap is 1.61 eV with the supercell's settings. These values leave out spin–orbit coupling, which narrows the ground state's gap by 0.13 eV. Unless it is said below, a deep level stays put while those edges move, so its depth changes by that edge's shift.", "The defect's levels aren't settled, since at a charge of −3 the whole cell rearranged. Started from the same rearrangement, the perfect supercell gains nothing that matters in PBEsol, so the rearrangement is the defect's own, and reaches too far for this cell.", "The study goes on without counting those runs of the defect, so none of the numbers below is settled. As the Fermi level rises through the gap, the defect's charge goes from +1 to 0, then −1, then −2, then −3. (+1/0) lies 0.53 eV above the valence-band top and 1.53 eV below the conduction-band bottom. (0/−1) lies 1.10 eV above the valence-band top and 0.97 eV below the conduction-band bottom. (−1/−2) lies 1.81 eV above the valence-band top and 0.26 eV below the conduction-band bottom. (−2/−3) lies 2.02 eV above the valence-band top and 0.05 eV below the conduction-band bottom.", "At a charge of +1, it has 1 Se at 2.82 Å and 3 Te at 2.92 Å, where Al had 1 Se at 2.41 Å and 3 Te at 2.62 Å. At a charge of 0, with one unpaired electron and 68% of the atoms' spin on two Te, it has 1 Se at 2.81 Å and 3 Te at 2.89 to 3.35 Å, where Al had 1 Se at 2.41 Å and 3 Te at 2.62 Å, and lies 0.9 Å off the site. At a charge of −1, it has 1 Se at 2.85 Å and 3 Te at 2.87 to 3.61 Å, where Al had 1 Se at 2.41 Å and 3 Te at 2.62 Å, and lies 1.1 Å off the site, and one Se atom has moved 0.8 Å away from the defect's site. At a charge of −2, with one unpaired electron and 45% of the atoms' spin on one Te, it has 1 Se at 2.69 Å, 1 Al at 2.78 Å, 2 Te at 3.03 to 3.43 Å and 1 Ag at 3.09 Å, where Al had 1 Se at 2.41 Å and 3 Te at 2.62 Å (of which 1 Te is now 3.57 Å away), and lies 1.4 Å off the site, and one Se atom has moved 1.3 Å away from the defect's site. At a charge of −3, it has 1 Al at 2.59 Å, 1 Te at 2.82 Å and 1 Ag at 3.08 Å, where Al had 1 Se at 2.41 Å and 3 Te at 2.62 Å (of which 2 Te are now 3.19 to 3.71 Å away and 1 Se is now 3.64 Å away), and lies 1.9 Å off the site, and one Te atom has moved 1.6 Å away from the defect's site.", "Formation energy, not settled: 1.68 eV with the Fermi level in mid-gap (1.15 eV at the valence-band top and 0.41 eV at the conduction-band bottom), under the conditions of growth that favour the defect most, with chemical potentials, counted from the elements at 0 K, of 0.00 eV for Te and −1.47 eV for Al, in equilibrium with elemental Te, solid AgAlTe₂ from the Materials Project and solid Ag₂Te from our own calculations. Under the conditions that favour it least, it costs 0.61 eV more. These energies put the crystal 16 meV per atom above its competing phases of other formulas, which is within the functional's error, so it is taken as level with them, which narrows the chemical potentials' range or fixes them.", "At a charge of −1 the defect can capture a hole from the valence-band top, which frees 1.10 eV. Its luminescence isn't settled, since its levels aren't, so these numbers are only for information. The atoms then move, by 7.5 amu^½ Å in mass-weighted distance, and give 0.20 eV to phonons, so the emission peaks at 0.90 eV. Of that relaxation, 0.05 eV is the correction for the cell's size, mostly for the ions' polarisation beyond it. The motion and its forces are only those within the cell. By the forces that set off that motion, the phonons' mean energy is 17 meV, and so the Huang–Rhys factor is 12. That makes the band 0.14 eV wide at half its height in the cold, and 0.25 eV at 300 K. The two states' parabolas cross 1.00 eV up, which is the classical barrier to capture without light. Any error in HSE06's gap passes into these energies.", "At a charge of −3 at least one starting structure didn't settle, or rearranged the whole cell, and is left out. That near the conduction-band bottom, and at so high a charge, (−1/−2) and (−2/−3) may not lie in the gap at all, given the error of the correction for the cell's size.", "These further numbers aren't settled. Another state at a charge of −3 isn't counted, since the whole cell rearranged. If it is counted, then by r²SCAN+rVV10's own states, at +2, +1, 0, −1, −2 and −3, (−1/−3) lies 0.31 eV below the conduction-band bottom."]}, "run_times": {"this_property": ["Our DFT code, r²SCAN single point, 2 runs (8 atoms): 12 s (48 k-points) and 15 s (180 k-points) on 4 vCPUs (AMD EPYC).", "Our DFT code, r²SCAN single point with band energies, 3 runs (8 atoms): from 7 s (48 k-points, bands at 5 k-points) to 23 s (75 k-points, bands at 4 k-points) on 4 vCPUs, summing to 46 s.", "Our DFT code, HSE06 single point with band energies (8 atoms, 50 k-points, bands at 3 k-points): 1.7 min on 16 vCPUs (AMD EPYC).", "Our DFT code, r²SCAN DFPT Γ-point phonons, permittivity and Born charges with their ground state (8 atoms, 72 k-points, 6×6×6 k-mesh for the density and further k-points of its own for the field's response): 6 s on one H100 GPU.", "pydefect, finite-size charge corrections, 33 runs: 2 to 3 s each on 4 vCPUs (AMD EPYC), summing to 77 s.", "Its runs, timed or not, include those on the perfect crystal, and any on an element, but not those behind its hull of competing phases."]}}